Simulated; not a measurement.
{"formula": "Ag8AuZn2", "space_group": "C2/m", "property": "electric field gradients and quadrupole couplings", "method": {"name": "r²SCAN", "program": "dft", "known_error": "These runs use's own PAW data, which differ from the ground state's."}, "notes": ["The gradients are for atoms at rest. Vzz is the tensor's principal value of largest size. A coupling is the size of eQVzz/h, for the isotope's tabulated quadrupole moment Q (Stone, IAEA, INDC(NDS)-0833, 2021). A site's number counts its element's sites in the structure's order.", "Spin–orbit coupling is left out, which can move the gradients at and beside Au. In our tests it moved some heavy elements' by next to nothing, and Bi's in Bi₂Se₃ by over half."], "caution": "Some of these results are doubtful; see the notes after them.", "values": {"sites": {"Ag1": {"Vzz_1e21_V_per_m2": -2.08, "asymmetry": 0.21}, "Ag2": {"Vzz_1e21_V_per_m2": -1.41, "asymmetry": 0.43}, "Ag3": {"Vzz_1e21_V_per_m2": 1.34, "asymmetry": 0.94}, "Ag4": {"Vzz_1e21_V_per_m2": -1.97, "asymmetry": 0.83}, "Au": {"Vzz_1e21_V_per_m2": -7.21, "asymmetry": 0.26, "Vzz_axis": "at 42° to its shortest bond (to Ag)", "isotope": "197Au", "quadrupole_coupling_size_MHz": 95.4, "highest_NQR_line_MHz": 48.2}, "Zn": {"Vzz_1e21_V_per_m2": 0.32, "asymmetry": 0.57, "isotope": "67Zn", "quadrupole_coupling_size_MHz": 0.952, "highest_NQR_line_MHz": 0.27}}}, "structure": {"cell": {"a": 14.647, "b": 4.031, "c": 6.474, "beta": 105.76}, "sites": [["Ag", "4i", 0.0906, 0, 0.4492], ["Ag", "4i", 0.1832, 0, 0.9099], ["Ag", "4i", 0.2716, 0, 0.3655], ["Ag", "4i", 0.4539, 0, 0.269], ["Au", "2a", 0, 0, 0], ["Zn", "4i", 0.3642, 0, 0.8208]], "relaxed_in": "r²SCAN", "starting_structure": "a calculated one from the Alexandria database"}, "ground_state": {"method": "r²SCAN", "program": "dft", "energy_above_hull_meV_per_atom": 21, "magnetic_order": "none"}, "notes_on_the_results": {"notes": ["By Löwdin's projections in the DFT code, Au's d orbitals hold 9.80 electrons, and dxy + dx²−y² − (dxz + dyz)/2 − dz² is −0.01, with z along the axis of Vzz. These counts move charge from anions to cations, so they compare only between sites with like neighbours, and to about 0.03 electron. A positive imbalance makes Vzz more positive, but uneven p orbitals, which aren't counted, often outweigh it.", "The gradient at Au is less sure than the known error says. Those of linear gold(I) were 11 to 38% too small, and those of square-planar gold(III) up to 1.9 mm/s off, most of all where the measured one is near zero.", "At Ag1, Ag2, Ag3, Ag4 and Zn, a coarser mesh of k-points may change the gradient by up to a quarter, or by 0.04 × 10²¹ V/m² where it is small.", "Where the asymmetry is near 1, Vzz's sign and axis say little."]}, "run_times": {"this_property": ["r²SCAN single point with electric field gradients (11 atoms, 1,152 k-points): 27 s on 16 vCPUs (Intel Xeon).", "r²SCAN single point with electric field gradients on a coarser k-mesh as a check (11 atoms, 540 k-points): 1.9 min on 4 vCPUs (Intel Xeon).", "r²SCAN single point (11 atoms, 540 k-points): 26 s on 16 vCPUs (AMD EPYC).", "Together these used 22 vCPU-minutes."]}}